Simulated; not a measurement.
{"formula": "La2Y2CBi2", "space_group": "I4/mmm", "property": "optical response and colour of a metal", "method": {"name": "r²SCAN+rVV10", "program": "dft", "known_error": "In our tests on 21 metals, its reflectance near 633 nm missed the measured one by 4 percentage points in the median, but by 19 to 28 in copper, TiN and AuAl₂, and in an earlier test by 38 in VN."}, "notes": ["The spectrum is that of independent particles, without local fields or spin–orbit coupling. The free electrons' damping isn't calculated, but taken as 0.1 eV. The transitions between bands are smeared by 0.1 eV, and their lifetimes, which would smooth peaks and dips, are left out.", "A reflectance is a flat surface's at normal incidence, and the colour is that of its mirror reflection in daylight. They and ε are means over polarisations. The film is free-standing and has that mean ε, and the sunlight is AM1.5G. The sphere is far smaller than the wavelength, and a value for a range is a mean over photon energy. The dip is the lowest clear local minimum from 390 to 750 nm, and its place is only rough.", "These are the figures of the magnetic order that is given, and can change much with that order. The plasma energy and colour can be far off if the moments are false. r²SCAN+rVV10 misplaces the f levels of La, so the transitions from or to them are unreliable.", "The lowest plasmon is taken as the first energy at which ε₁ rises through zero with an ε₂ under 2, or under 5 if that zero is sharp. The strongest peak of energy loss can lie far higher. Over 8 eV ε₁ often grazes zero, so the plasmon can be many eV wide, and another zero could have counted. Its energy hasn't been tested against measurement."], "caution": "The crystal's structure or ground state is in some doubt; see the notes after the results.", "structure": {"cell": {"a": 4.866, "c": 16.763}, "sites": [["La", "4e", 0, 0, 0.1609], ["Y", "4c", 0, 0.5, 0], ["C", "2a", 0, 0, 0], ["Bi", "4e", 0, 0, 0.3645]], "relaxed_in": "r²SCAN+rVV10", "starting_structure": "a calculated one from the Alexandria database"}, "values": {"unscreened_plasma_energy_of_free_electrons_eV": 2.67, "least_unscreened_plasma_energy_over_polarisations_eV": 2.41, "polarisation_of_plasmon_and_onset": "across c", "lowest_plasmon_eV": 11.18, "interband_onset_eV": null, "reflectance_percent": {"450 nm": 38, "550 nm": 36, "633 nm": 32, "650 nm": 31}, "permittivity_at_633_nm": {"ε1": 8.2, "ε2": 7.7}, "dip_in_reflectance": {"wavelength_nm": 720, "reflectance_percent": 30}, "interband_ε2": {"0.5 eV": 38, "0.75 eV": 18, "1 eV": 11, "1.25 eV": 8.9, "1.5 eV": 7.4, "2 eV": 8.0, "3 eV": 10, "5 eV": 11}, "colour_CIELAB": {"L*": 66, "a*": -3, "b*": -3, "C*": 4}, "sunlight_absorbed_by_an_opaque_piece_percent": 60, "daylight_through_a_10_nm_film_percent": 40, "width_of_hyperbolic_range_eV": 0.0, "absorption_of_a_small_sphere_in_water_um2_per_um3": {"400 to 700 nm": 13, "700 to 1350 nm": 10}, "mean_interband_ε2_from_800_to_2500_nm": 15}, "ground_state": {"method": "r²SCAN+rVV10", "program": "dft", "energy_above_hull_meV_per_atom": 0, "magnetic_order": "ferromagnetic", "kind_of_order_is_decided_in_this_method": false}, "notes_on_the_results": {"notes": ["The free electrons' plasma energy is 2.67 eV (2.8 across c and 2.4 along c). The plasmon is given for light polarised across c, where the crystal conducts best. That polarisation's ε₁ first rises through zero at 1.36 eV, but with an ε₂ of 7.9 that is too damped to count as a plasmon. The lowest zero that is sharp, or has little loss, is the plasmon at 11.18 eV.", "Up to 8 eV, the mean ε₂ of the transitions between bands has local peaks of 11 at 2.6 eV and 12 at 4.1 eV. For light polarised across c, the ε₂ of the transitions between bands is already over 1 at 0.3 eV, the lowest energy that is looked at, so no onset is given. A clear window, in which it stays under 1 just above the plasmon, is looked for only where the plasmon lies under 5 eV.", "At 633 nm, depending on the polarisation, it reflects 30% across c and 36% along c, a contrast of 6 points.", "Between 0.5 and 5 eV, a small sphere of it in water absorbs with its most prominent peak at 1.34 eV, where its cross-section for each volume is 13 μm² per μm³ and ε is −0.38 + 8.0i for the polarisation that absorbs most. By 5 eV that cross-section has risen further, to 44. The sphere's plasmon needs ε₁ near −3.5 and a small ε₂.", "From 0.83 eV to 1.36 eV, ε₁ is negative for one polarisation and positive for another, and that is the widest of several such stretches. But to count as hyperbolic it has to be larger in size than ε₂ in both, and no such range is 0.05 eV wide. Within that stretch it comes nearest at 1.03 eV, where ε is −5.1 + 13i across c and 3.8 + 9.6i along c.", "The remaining notes are on the crystal's structure and ground state.", "The magnetic order is undecided, since the lowest states are too close to rank with confidence. DFT often gives a metal weak moments that the real one lacks, so this one's may not be real."]}, "run_times": {"this_property": ["r²SCAN+rVV10 single point with independent-particle optics (7 atoms, 400 k-points, 200-point k-mesh for the optics, 132 bands, k·p interpolation between the k-points, spin-polarised): 2.1 min on 4 vCPUs (AMD EPYC)."]}}